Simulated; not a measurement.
{"film": "RuAl", "face": "RuAl(100)", "precursor": "Ru(acac)2(CO)2", "co_reactants": ["Al(CH3)3"], "abbreviations": {"Hacac": "acetylacetone (enol), C5H8O2", "acac": "acetylacetonate, C5H7O2"}, "about": "A calculated cycle of thermal atomic layer deposition (ALD), in growth on one face of the film itself, so it says nothing of nucleation on another material. Its values are calculated, and use a measurement only where they say so. The precursor and the process may never have been tried, and volatility wasn't calculated. * marks an adsorbed species, (g) a gas and (s) a solid. Formulas show which atoms are joined, and no multiple bonds.", "caveat": "In rev-vdW-DF2's tests of this slab with Cl, CO and an adatom, a finer k-mesh than the energies' moved an energy of adsorption by up to 0.02 eV (0.9%), a wider cell (where the site was the same) by 0.02 eV (0.9%), and more held layers by 0.02 eV (1.2%), where the percentages are of those energies' mean size.", "series": ["Thermal ALD on RuAl(100) with Al(CH3)3, in which the metal's precursor changes", "Thermal ALD on RuAl(100) from Ru(acac)2(CO)2, in which the co-reactant changes", "Thermal ALD from Ru(acac)2(CO)2 and Al(CH3)3, in which the film or its face changes"], "conditions": "Ru(acac)2(CO)2 at 10 Pa for 2 s, then Al(CH3)3 at 100 Pa for 10 s, each followed by 5 s in vacuum. Single Al(CH3)3 units are in equilibrium with larger molecules, which are taken to land as such units with no barrier.", "method": {"slab": "The slab was cut from the crystal at rev-vdW-DF2's lattice (a = 2.993 Å), and is 8.8 Å thick, with its lowest 57% of atoms held and Al outermost. In rev-vdW-DF2 it had the lowest surface energy of 8 endings of 5 low-index faces that aren't polar, each in its smallest cell, at chemical potentials midway between those of the film's equilibria with its two neighbouring solids.", "dft": "Plane-wave PAW DFT in our DFT code. Each adsorbed fragment and each step was calculated alone on a slab about 11 to 14 Å wide. Learned potentials proposed poses and paths, and rev-vdW-DF2 gave the structures and the adsorbates' harmonic vibrations. r²SCAN+rVV10, optB88-vdW and RPBE are single points on those. optB88-vdW is close kin to rev-vdW-DF2, so their agreement shows little. RPBE has no dispersion, and can leave a molecule unbound on those structures, which acts as a false barrier to its landing, so its kinetics means little for bulky precursors.", "network": "The steps were listed by rule: the loss of each ligand, the scissions of small fragments, chosen transfers of H and of ligands, and the ways to volatile products. A step outside that list may be faster. A metal complex or silane that any of our cycles doses is taken only in the pose in which it lands, even where a step makes it on the face. Some have a form that is lower by 0.2 to about 2 eV, so such a step can be far too slow. A larger ligand breaks down only by the one or two routes that a rough search with the learned potential PET-MAD found easiest, and takes H in one order. That choice matters: for one Ru precursor, adding other cycles' carbon fragments cut the growth 7 to 600 times, and the precursor's own deposition thousands of times. The co-reactant by itself runs on all this cycle's steps, which depend on the precursor's ligands, so its own deposit, and whether growth counts as self-limited, can differ greatly between cycles on one face.", "rates": "Harmonic transition-state theory, on the adsorbates' own modes less a saddle's lowest, with those under 50 cm⁻¹ raised to that, and ideal gases with their full entropy. There's no tunnelling, and equivalent paths count once. Diffusion and a molecule's landing in its adsorbed state are assumed to have no barrier. An atom joins or leaves a solid, with no barrier, as a bare adatom. On a flat face a lone one usually lies well above the solid, so the last ligand may leave more easily at a real step or island. A metal atom can also do so with one of the face's O, as at a kink, and in a further run with one halogen. Either can give etching, which may or may not be real. Where DFT's layers of a compound film's own elements, or of Al or Zn, gather into islands, atoms also pass straight between those and the solids, which can speed etching as well as growth, though a step's values are a lone adatom's. Other atoms first have to leave theirs.", "simulation": "Our own mean-field rate equations, with 15 sites a nm² and nothing fitted to measurements, ran from the clean face for up to 100 cycles. Residues can go on building up for thousands, so even a growth that isn't marked as still changing may later fall, or stop. By-products never return, one with a metal, Si or B but no C or H leaves no faster than its vapour pressure in that functional allows (where it isn't also a reactant, and the calculated solids and 100 Pa of O2 can make it up; RPBE's is often many powers of ten above the others', and can give false etching), and the face keeps its structure. In a cycle, residues stay on top and block the face, and a solid that their chemical potentials favour is only noted. The precursor was also run by itself, on the steps that all its cycles on this face share, and once more with its metal's carbides, nitrides, oxides and phosphides free to grow and one atomic layer of the film within reach. Any carbon of its own can also become graphite, with no barrier, in a third such run, and in no other. In those three its own O, and its N except on a nitride, are crowded as its other fragments are. No other solid has a surface of its own, so the model can miss the growth of an oxide that ends a real window. The cycles ended sooner only where they repeated exactly, or were very slow to integrate. Any others are marked as still changing if their deposit varied by over 5% plus 0.005 atoms a nm² in the last 30, unless they swing. A swing's mean can depend on the time steps. The metal and each calculated compound of the film's two elements can grow, with no barrier to nucleation or to mixing, though a bare metal atom reaches a compound only through its pure solid, and one atomic layer of the earlier film can react in each cycle, or in the whole of a reactant's run by itself. Many windows rest on that depth. Bare foreign adatoms that are under 1e-20 a site name no solid, unless the face also holds islands of them, or bare carbon chains.", "crowding": "A fragment's binding weakens as in DFT's layers of it, or of one with the same two or more atoms other than H, and steeply beyond the densest, which a small cell can make too sharp for a large ligand. Any other, and NH3, is raised by the layer's spreading pressure times its van der Waals footprint, and if it's volatile by at most its binding. Any attraction in DFT's layers is left out, unless single atoms gather into islands. A gas with a calculated vapour pressure counts as volatile above 1e-4 Pa, a sharp switch that can itself start or stop the growth. Only this cycle's own layers lend their curves, so another cycle on this face may crowd the same fragment differently. A molecule that may lie on top of the layer takes almost no room, so one that evaporates slowly can pile up past a layer. A metal complex's saddle is raised as its reactants are, and any other by the mean of its two sides. There are no hydrogen bonds between unlike species, so NH3 and H2O are hindered too much. In 5678 of our rev-vdW-DF2 calculations of a fragment or a saddle in a layer of another, made after this rule was chosen, the mean rise was 0.52 eV, and 0.80 eV by this rule, whose mean error was 0.50 eV (77% of the rises' mean size). 40% of those layers were of O, CO, Cl or F, and 75% on pure metals. A full layer can jam, since a step's products need their whole size in it, which can give a false lack of growth. Growth can be very sensitive to those sizes: making one residue 7% smaller cut one cycle's a hundredfold, and giving fragments that differ only in H their own sizes, in place of one, moved some onsets by over 200 K, in several functionals alike. The model also assumes that H crowds only H, that bare metal atoms crowd only each other, that a co-reactant's own O, N, halogen, Si, B, Al or Zn species crowd only each other (but for O beside a halide or oxide precursor), and that all the rest crowd each other. In DFT's layers those groups do crowd each other. The assumption stands in for a real layer's defects and for reactions on top of it, so the groups' amounts can add up to more than a real face holds. One further run has a single group. Where a layer was calculated in two cells, and its lone fragment binds more strongly in the wider one than in the narrower, that gain is left out, as is any smaller repulsion."}, "checks_against_measurements": ["This model missed our pass mark against published processes (70% of each outcome right, and temperatures within 50 K, better than guessing their median and 75% in order). So did an earlier version, whose cases guided its changes. It ran at its own doses, on flat faces, and is fitted to no case, but wasn't built blind to any. Growth counted, self-limited or not, at any temperature that the paper tried, unless one foreign solid stayed favoured. The figures are rev-vdW-DF2's. Its new cases are too few for a pass. Of 6 processes that grew the metal, it grew it in 3, but all of those are just old cases with one more dose. In 6 that grew an oxide or a nitride, it grew no metal, but nothing else either. For 7 precursors, its temperatures of decomposition were a mean 219 K from the published ones (42% of the absolute temperature; +162 K with its sign), or 120 K (23%; +40 K) if their carbon can become graphite, against 85 K for guessing their median. Many of the published ones are only upper bounds, and one is disputed. On the old cases, which are no test of the changes, it grew the metal in 19 of the 24 that did (RPBE in 4, and rev-vdW-DF2 in 2 if every adsorbate crowds every other), and wrongly in 3 of the 11 that didn't. It was off by 78 K (16%; +58 K) in 18 lowest reported temperatures of growth, against 47 K for guessing, and by 267 K (50%; +255 K) in 8 of decomposition, or 126 K (24%; +37 K) with graphite, against 86 K. Temperatures outside 50 to 650 °C count as those ends, and without graphite 9 of the 15 precursors didn't decompose below 650 °C. Most of the processes that grew the metal burn the ligands of Ru, Rh or Ir, and none confirms the model's growth from a chloride, or of a silicide or an aluminide.", "Against the tabulated enthalpies of 26 whole reactions of 12 precursors (halides, carbonyls and RuO₄), for each molecule of precursor, the mean absolute error was 1.57 eV (47% of the mean size) in rev-vdW-DF2, 1.59 (47%) in r²SCAN+rVV10, 1.94 (57%) in optB88-vdW and 1.76 (52%) in RPBE. Every one was too far uphill in every method, so the methods' spread doesn't show this error. VASP repeated three of them in all but RPBE, and was a further 0.05 to 0.36 eV uphill (2% to 13% of the error). In rev-vdW-DF2, 93 differences between them of over 0.3 eV (5.1 on average) were 15% off, and 95% had the right sign. So rev-vdW-DF2 missed our pass mark (0.5 eV and 15%). For 3 that burn two precursors' ligands, the mean absolute error was 5.53 eV (8.9% of the mean size) in rev-vdW-DF2, 4.46 (7.1%) in r²SCAN+rVV10, 5.67 (9.1%) in optB88-vdW and 4.88 (7.8%) in RPBE. So rev-vdW-DF2 missed our pass mark (the same).", "Against 15 barriers of small molecules on Ru, Rh, Ir and NiAl, derived from measurements (three are those of functionals that match molecular beams, one of them RPBE), the mean absolute error was 0.41 eV (46% of the mean size) in rev-vdW-DF2, 0.50 (55%) in r²SCAN+rVV10, 0.35 (39%) in optB88-vdW and 0.16 (18%) in RPBE. On average rev-vdW-DF2 put the 7 from the gas 0.56 eV (77%) too low, the 5 splittings on the surface 0.29 eV (31%) too low and the 3 recombinations 0.28 eV (22%) too high. In rev-vdW-DF2, 29 differences between them of over 0.2 eV (0.87 on average) were 58% off, and 86% had the right sign. So rev-vdW-DF2 missed our pass mark (0.2 eV and 25%, with differences under 50% off and 85% right in sign). RPBE met it. Trends between faces are barely tested. No measured case had a halogen, a precursor or a large ligand, or was on Mo or a silicide.", "Against 9 binding energies of H, O and small molecules on Ru, Rh and Ir, derived from measurements, the mean absolute error was 0.33 eV (29% of the mean size) in rev-vdW-DF2, 0.49 (43%) in r²SCAN+rVV10, 0.33 (29%) in optB88-vdW and 0.29 (25%) in RPBE. In rev-vdW-DF2, all of them were too strong. RPBE's error is mostly that of NH₃ and two alkanes, which it binds too weakly or not at all. In rev-vdW-DF2, 7 differences between them of over 0.2 eV (0.61 on average) were 25% off, and 100% had the right sign. So rev-vdW-DF2 missed our pass mark (0.2 eV and 25%, with differences under 50% off and 85% right in sign). Trends between faces are barely tested. No measured case had a halogen, a precursor or a large ligand, or was on Mo or a compound."], "this_network": {"fragments": 76, "steps": {"with a saddle": 105, "with no saddle on their lowest proposed path": 5, "with an estimated top": 2}, "layers": 14}, "how_steps_are_given": "Each functional's list is the reaction energy and the barrier (electronic, in eV), and log10 of the rate constant per second at 200, 300 and 400 °C. All are for the bare face, and count from reactants that lie apart, so crowding changes them. A rate is the constant times each reactant's coverage, and a landing's is for one site at its dose's pressure. The bonds and the prefactor are rev-vdW-DF2's, and the prefactor goes with the electronic barrier at 300 °C. The lists of fastest steps rank only scissions, chosen transfers and desorption, and not additions or most other reverse steps, which may be faster.", "cycle": {"simulation": "rev-vdW-DF2's at 400 °C", "outcome": "the cycles deposit an excess of the co-reactant's metal, with solid Al2O3 favoured; the co-reactant by itself, from the clean face, goes on depositing its own metal", "route": "A closed route for one unit of film, which doesn't run at any useful rate. It's pieced together from the commonest steps in any of that simulation's cycles, with a preference for taking up a co-reactant and for ordinary by-products.", "net": {"reaction": "Ru(acac)2(CO)2(g) + Al(CH3)3(g) → RuAl(s) + 1/2 CH3CHCHC(CH3)O(g) + 3/2 CH3CCC(CH3)O(g) + 3/2 HCHO(g) + 2 CO(g) + 3/2 CH4(g) + 1/2 H2O(g)", "electronic energy, and free energy at 200, 300 and 400 °C with each gas at 1 bar, in eV": {"rev-vdW-DF2": [5.23, 0.81, -0.03, -0.86], "r²SCAN+rVV10": [5.77, 1.35, 0.51, -0.32], "optB88-vdW": [5.41, 1.0, 0.16, -0.67], "RPBE": [3.97, -0.45, -1.29, -2.12]}, "agreement": "The functionals disagree on the sign at 300 °C, where they differ by up to 1.80 eV, or 362% of its mean size.", "by_other_methods": {"about": "Enthalpy at 298 K, partly from measurement. The gases and the solid's free atoms are in each method, in Gaussians, with rev-vdW-DF2's vibrations. The atoms condense by their elements' measured enthalpies of sublimation (CRC Handbook, 2000), and a compound forms from its elements in rev-vdW-DF2. It has no spin–orbit coupling, whose lowering of a heavy atom would put deposition further downhill. No rate or simulation uses it. Against the tabulated enthalpies of 12 reductions of gaseous halides and oxides by H₂, the mean absolute error was 0.46 eV (20% of the mean size) in ωB97M-V, 0.55 (23%) in ωB97M(2) and 0.35 (15%) in CCSD(T). So ωB97M-V missed our pass mark (0.5 eV and 15%). On the 26 reactions by which the slabs' methods were checked, the mean absolute error was 0.72 eV (21% of the mean size) in ωB97M-V, 0.85 (25%) in ωB97M(2) and 0.32 (9.4%) in CCSD(T). On the 3 that burn ligands, the mean absolute error was 1.68 eV (2.7% of the mean size) in ωB97M-V, 1.68 (2.7%) in ωB97M(2) and 0.32 (2.1%) in CCSD(T) (on the 1 that gave a value). No scored case had Rh or Ir.", "enthalpy_at_25_°C_eV": {"CCSD(T)": 3.91, "ωB97M-V": 3.92, "ωB97M(2)": 4.45}}}, "doses": [{"dose": "Ru(acac)2(CO)2", "sum": "Ru(acac)2(CO)2(g) + Al* → RuAl(s) + 1/2 CH3CHCHC(CH3)O(g) + 3/2 CH3CCC(CH3)O(g) + 2 CO(g) + 1/2 H2O(g) + 3/2 O*", "steps": [{"step": "Ru(acac)2(CO)2(g) → Ru(acac)2(CO)2*", "rev-vdW-DF2": [-4.51, 0.0, 3.6, 3.6, 3.6], "r²SCAN+rVV10": [-4.46, 0.0, 3.6, 3.6, 3.6], "optB88-vdW": [-4.86, 0.0, 3.6, 3.6, 3.6], "RPBE": [-2.2, 0.0, 3.6, 3.6, 3.6]}, {"step": "Ru(acac)2(CO)2* → Ru(acac)(CO)2* + acac*", "note": "In DFT further bonds parted beyond its top.", "rev-vdW-DF2": [-1.61, 0.81, 4.2, 5.6, 6.7], "r²SCAN+rVV10": [-1.42, 0.92, 3.0, 4.7, 5.9], "optB88-vdW": [-1.5, 0.78, 4.5, 5.9, 6.9], "RPBE": [-1.65, 0.81, 4.1, 5.6, 6.7], "bonds_at_the_saddle": "Ru–C 3.40 Å", "log10_prefactor": 12.8}, {"step": "Ru(acac)(CO)2* → Ru(CO)2* + acac*", "rev-vdW-DF2": [-0.17, 0.27, 10.9, 11.5, 11.8], "r²SCAN+rVV10": [0.15, 0.44, 9.2, 10.0, 10.5], "optB88-vdW": [-0.24, 0.24, 11.3, 11.7, 12.1], "RPBE": [-0.36, 0.02, 13.0, 13.1, 13.1], "bonds_at_the_saddle": "Ru–O 3.37 Å", "log10_prefactor": 13.8}, {"step": "acac* → CH3C(O)CC(CH3)O* + H*", "times": "3/2", "rev-vdW-DF2": [-0.01, 0.95, 5.5, 7.1, 8.2], "r²SCAN+rVV10": [0.02, 0.82, 6.9, 8.2, 9.2], "optB88-vdW": [-0.07, 1.06, 4.3, 6.1, 7.4], "RPBE": [-0.3, 0.83, 6.8, 8.2, 9.1], "bonds_at_the_saddle": "C–H 1.41 Å", "log10_prefactor": 15.4}, {"step": "acac* → CH3CCHC(CH3)O* + O*", "times": "1/2", "rev-vdW-DF2": [-0.13, 0.65, 6.7, 7.9, 8.7], "r²SCAN+rVV10": [0.04, 0.67, 6.5, 7.7, 8.6], "optB88-vdW": [-0.24, 0.58, 7.5, 8.5, 9.3], "RPBE": [-0.19, 0.64, 6.8, 8.0, 8.8], "bonds_at_the_saddle": "C–O 1.93 Å", "log10_prefactor": 13.7}, {"step": "CH3C(O)CC(CH3)O* → CH3CCC(CH3)O* + O*", "times": "3/2", "rev-vdW-DF2": [0.4, 1.08, 1.5, 3.4, 4.8], "r²SCAN+rVV10": [0.63, 1.21, 0.1, 2.3, 3.8], "optB88-vdW": [0.28, 1.02, 2.2, 4.0, 5.2], "RPBE": [0.49, 1.41, -2.0, 0.5, 2.3], "bonds_at_the_saddle": "C–O 1.98 Å", "log10_prefactor": 13.0}, {"step": "CH3CCHC(CH3)O* + H* → CH3CHCHC(CH3)O*", "times": "1/2", "rev-vdW-DF2": [-0.92, 0.45, 8.6, 9.5, 10.1], "r²SCAN+rVV10": [-1.19, 0.26, 10.6, 11.1, 11.5], "optB88-vdW": [-0.85, 0.48, 8.2, 9.2, 9.8], "RPBE": [-0.91, 0.32, 10.0, 10.6, 11.0], "bonds_at_the_saddle": "C–H 1.83 Å", "log10_prefactor": 13.4}, {"step": "CH3CHCHC(CH3)O* → CH3CHCHC(CH3)O(g)", "times": "1/2", "rev-vdW-DF2": [2.71, 2.71, -9.4, -4.5, -1.0], "r²SCAN+rVV10": [2.69, 2.69, -9.2, -4.3, -0.9], "optB88-vdW": [2.83, 2.83, -10.6, -5.5, -1.9], "RPBE": [1.6, 1.6, 2.4, 5.3, 7.3], "log10_prefactor": 19.4}, {"step": "CH3CCC(CH3)O* → CH3CCC(CH3)O(g)", "times": "3/2", "rev-vdW-DF2": [2.94, 2.94, -11.6, -6.2, -2.5], "r²SCAN+rVV10": [2.92, 2.92, -11.3, -6.0, -2.3], "optB88-vdW": [3.07, 3.07, -12.9, -7.3, -3.4], "RPBE": [1.91, 1.91, -0.6, 2.9, 5.2], "log10_prefactor": 19.6}, {"step": "Ru(CO)2* → Ru(CO)* + CO*", "rev-vdW-DF2": [1.45, 2.0, -8.7, -5.1, -2.5], "r²SCAN+rVV10": [1.65, 2.22, -11.1, -7.0, -4.2], "optB88-vdW": [1.36, 1.98, -8.6, -5.0, -2.4], "RPBE": [1.35, 2.21, -11.0, -7.0, -4.1], "bonds_at_the_saddle": "Ru–C 3.40 Å", "log10_prefactor": 12.5}, {"step": "Ru(CO)* → Ru* + CO*", "rev-vdW-DF2": [1.42, 1.91, -8.1, -4.6, -2.2], "r²SCAN+rVV10": [1.49, 1.99, -9.0, -5.4, -2.8], "optB88-vdW": [1.35, 1.91, -8.1, -4.6, -2.2], "RPBE": [1.37, 2.17, -10.9, -7.0, -4.2], "bonds_at_the_saddle": "Ru–C 3.42 Å", "log10_prefactor": 12.2}, {"step": "CO* → CO(g)", "times": "2", "rev-vdW-DF2": [0.86, 0.86, 6.8, 8.2, 9.2], "r²SCAN+rVV10": [0.86, 0.86, 6.7, 8.2, 9.1], "optB88-vdW": [0.88, 0.88, 6.6, 8.0, 9.0], "RPBE": [0.59, 0.59, 9.6, 10.5, 11.1], "log10_prefactor": 15.7}, {"step": "Ru* → Ru(s)", "reaction_energy_eV": {"rev-vdW-DF2": -1.54, "r²SCAN+rVV10": -1.83, "optB88-vdW": -1.37, "RPBE": -1.11}}, {"step": "Ru(s) + Al* → RuAl(s)", "reaction_energy_eV": {"rev-vdW-DF2": -2.03, "r²SCAN+rVV10": -2.45, "optB88-vdW": -1.98, "RPBE": -2.0}}, {"step": "H* + O* → OH*", "rev-vdW-DF2": [-0.07, 0.89, 3.7, 5.3, 6.4], "r²SCAN+rVV10": [-0.29, 0.73, 5.3, 6.6, 7.5], "optB88-vdW": [0.07, 1.06, 1.8, 3.7, 5.1], "RPBE": [-0.08, 0.95, 2.9, 4.7, 5.9], "bonds_at_the_saddle": "O–H 1.38 Å", "log10_prefactor": 13.0}, {"step": "2 OH* → H2O* + O*", "times": "1/2", "note": "Its lowest proposed path had no saddle. Any further barrier is the height of a pose on that path over the lowest one.", "rev-vdW-DF2": [1.03, 1.03, 2.8, 4.8, 6.2], "r²SCAN+rVV10": [1.04, 1.04, 2.7, 4.7, 6.2], "optB88-vdW": [1.05, 1.05, 2.6, 4.7, 6.1], "RPBE": [1.01, 1.02, 2.9, 4.9, 6.2], "log10_prefactor": 13.9}, {"step": "H2O* → H2O(g)", "times": "1/2", "rev-vdW-DF2": [0.6, 0.6, 9.6, 10.5, 11.1], "r²SCAN+rVV10": [0.69, 0.69, 8.6, 9.7, 10.4], "optB88-vdW": [0.6, 0.6, 9.6, 10.5, 11.1], "RPBE": [0.29, 0.29, 12.9, 13.1, 13.1], "log10_prefactor": 15.8}]}, {"dose": "Al(CH3)3", "sum": "Al(CH3)3(g) + 3/2 O* → Al* + 3/2 HCHO(g) + 3/2 CH4(g)", "steps": [{"step": "Al(CH3)3(g) → Al(CH3)3*", "rev-vdW-DF2": [-1.49, 0.0, 5.0, 4.9, 4.9], "r²SCAN+rVV10": [-1.71, 0.0, 5.0, 4.9, 4.9], "optB88-vdW": [-1.47, 0.0, 5.0, 4.9, 4.9], "RPBE": [-0.55, 0.0, 4.2, 3.4, 2.9]}, {"step": "Al(CH3)3* → Al(CH3)2* + CH3*", "rev-vdW-DF2": [0.43, 0.95, 3.7, 5.4, 6.6], "r²SCAN+rVV10": [0.63, 1.13, 1.8, 3.8, 5.3], "optB88-vdW": [0.37, 0.91, 4.1, 5.8, 6.9], "RPBE": [0.24, 0.85, 4.7, 6.3, 7.3], "bonds_at_the_saddle": "Al–C 3.68 Å", "log10_prefactor": 13.7}, {"step": "Al(CH3)2* → Al(CH3)* + CH3*", "rev-vdW-DF2": [0.34, 0.6, 6.4, 7.4, 8.2], "r²SCAN+rVV10": [0.66, 0.93, 2.8, 4.5, 5.7], "optB88-vdW": [0.33, 0.55, 6.9, 7.9, 8.6], "RPBE": [0.27, 0.68, 5.5, 6.7, 7.6], "bonds_at_the_saddle": "Al–C 3.56 Å", "log10_prefactor": 12.7}, {"step": "Al(CH3)* → Al* + CH3*", "rev-vdW-DF2": [-0.21, 0.18, 10.7, 11.0, 11.3], "r²SCAN+rVV10": [-0.04, 0.4, 8.4, 9.1, 9.6], "optB88-vdW": [-0.28, 0.11, 11.5, 11.7, 11.8], "RPBE": [-0.32, 0.21, 10.4, 10.8, 11.1], "bonds_at_the_saddle": "Al–C 2.97 Å", "log10_prefactor": 12.7}, {"step": "CH3* → CH2* + H*", "times": "3/2", "rev-vdW-DF2": [0.78, 1.94, -7.1, -3.8, -1.4], "r²SCAN+rVV10": [1.02, 2.0, -7.7, -4.3, -1.8], "optB88-vdW": [0.7, 2.04, -8.2, -4.7, -2.2], "RPBE": [0.83, 2.09, -8.7, -5.1, -2.5], "bonds_at_the_saddle": "C–H 1.45 Å", "log10_prefactor": 13.3}, {"step": "CH2* + O* → HCHO*", "times": "3/2", "rev-vdW-DF2": [0.47, 1.33, -1.0, 1.4, 3.2], "r²SCAN+rVV10": [0.38, 1.32, -0.9, 1.6, 3.3], "optB88-vdW": [0.58, 1.37, -1.5, 1.1, 2.9], "RPBE": [0.44, 1.41, -1.8, 0.8, 2.6], "bonds_at_the_saddle": "C–O 2.31 Å", "log10_prefactor": 13.1}, {"step": "HCHO* → HCHO(g)", "times": "3/2", "rev-vdW-DF2": [1.89, 1.89, -2.6, 0.7, 3.1], "r²SCAN+rVV10": [1.84, 1.84, -2.1, 1.2, 3.5], "optB88-vdW": [2.01, 2.01, -3.8, -0.3, 2.2], "RPBE": [1.42, 1.42, 2.4, 4.9, 6.6], "log10_prefactor": 17.4}, {"step": "CH3* + H* → CH4*", "times": "3/2", "rev-vdW-DF2": [-0.03, 1.46, -2.7, -0.1, 1.9], "r²SCAN+rVV10": [-0.25, 1.28, -0.8, 1.5, 3.2], "optB88-vdW": [0.07, 1.63, -4.5, -1.5, 0.6], "RPBE": [-0.14, 1.6, -4.2, -1.3, 0.8], "bonds_at_the_saddle": "C–H 1.52 Å", "log10_prefactor": 12.8}, {"step": "CH4* → CH4(g)", "times": "3/2", "rev-vdW-DF2": [0.12, 0.12, 11.4, 11.5, 11.4], "r²SCAN+rVV10": [0.13, 0.13, 11.3, 11.4, 11.4], "optB88-vdW": [0.15, 0.15, 11.1, 11.2, 11.2], "RPBE": [-0.04, 0.0, 13.0, 12.8, 12.6], "log10_prefactor": 12.5}]}]}, "competing_reactions": {"fastest_steps_of_each_reactant_and_ligand": {"Ru(acac)2(CO)2*": [{"step": "Ru(acac)2(CO)2* → Ru(acac)(CO)2* + acac*", "values": "as above"}, {"step": "Ru(acac)2(CO)2* → Ru(acac)2(CO)* + CO*", "rev-vdW-DF2": [-0.55, 0.93, 3.3, 5.0, 6.2], "r²SCAN+rVV10": [-0.54, 0.96, 3.0, 4.7, 6.0], "optB88-vdW": [-0.55, 0.9, 3.6, 5.2, 6.4], "RPBE": [-0.57, 1.18, 0.6, 2.8, 4.3], "bonds_at_the_saddle": "Ru–C 2.87 Å", "log10_prefactor": 13.1}, {"step": "Ru(acac)2(CO)2* → Ru(CH3C(O)CC(CH3)O)(acac)(CO)2* + H*", "rev-vdW-DF2": [-0.32, 1.28, -0.2, 1.9, 3.4], "r²SCAN+rVV10": [-0.21, 1.38, -1.2, 1.1, 2.7], "optB88-vdW": [-0.29, 1.5, -2.5, 0.0, 1.8], "RPBE": [-0.55, 1.65, -4.1, -1.3, 0.7], "bonds_at_the_saddle": "C–H 1.55 Å", "log10_prefactor": 13.2}, {"step": "Ru(acac)2(CO)2* → Ru(acac)2(CO)2(g)", "rev-vdW-DF2": [4.51, 4.51, -27.6, -19.2, -13.3], "r²SCAN+rVV10": [4.46, 4.46, -27.0, -18.7, -12.9], "optB88-vdW": [4.86, 4.86, -31.3, -22.3, -15.9], "RPBE": [2.2, 2.2, -3.0, 1.1, 4.0], "log10_prefactor": 20.5}], "Al(CH3)3*": [{"step": "Al(CH3)3* → Al(CH3)3(g)", "rev-vdW-DF2": [1.49, 1.49, 3.7, 6.3, 8.1], "r²SCAN+rVV10": [1.71, 1.71, 1.4, 4.4, 6.5], "optB88-vdW": [1.47, 1.47, 3.9, 6.5, 8.2], "RPBE": [0.55, 0.55, 13.0, 13.1, 13.1], "log10_prefactor": 19.4}, {"step": "Al(CH3)3* → Al(CH3)2* + CH3*", "values": "as above"}], "acac*": [{"step": "acac* → CH3C(CH)O* + CH3CO*", "rev-vdW-DF2": [0.44, 0.46, 8.3, 9.1, 9.7], "r²SCAN+rVV10": [0.48, 0.48, 8.4, 9.2, 9.8], "optB88-vdW": [0.36, 0.41, 8.8, 9.6, 10.1], "RPBE": [0.0, 0.36, 9.4, 10.0, 10.5], "bonds_at_the_saddle": "C–C 2.15 Å", "log10_prefactor": 13.2}, {"step": "acac* → CH3CCHC(CH3)O* + O*", "values": "as above"}, {"step": "acac* → CH3C(O)CC(CH3)O* + H*", "values": "as above"}], "CO*": [{"step": "CO* → CO(g)", "values": "as above"}, {"step": "CO* → C* + O*", "rev-vdW-DF2": [-0.47, 0.68, 4.5, 5.7, 6.5], "r²SCAN+rVV10": [-0.29, 0.87, 2.5, 4.0, 5.1], "optB88-vdW": [-0.59, 0.61, 5.3, 6.3, 7.0], "RPBE": [-0.27, 1.0, 1.1, 2.9, 4.1], "bonds_at_the_saddle": "C–O 2.13 Å", "log10_prefactor": 11.7}], "CH3*": [{"step": "CH3* → CH2* + H*", "values": "as above"}, {"step": "CH3* → CH3(g)", "rev-vdW-DF2": [2.35, 2.35, -8.4, -4.3, -1.4], "r²SCAN+rVV10": [2.12, 2.12, -5.9, -2.2, 0.3], "optB88-vdW": [2.38, 2.38, -8.7, -4.5, -1.6], "RPBE": [2.03, 2.03, -5.0, -1.5, 1.0], "log10_prefactor": 16.4}]}, "the_precursor_alone": {"about": "One dose and purge of the precursor on the clean face at 400 °C, in rev-vdW-DF2's simulation.", "gases_given_off_less_taken_up_per_nm2": {"Ru(acac)2(CO)2(g)": -2.7, "CH3CHCHC(CH3)O(g)": 1.8, "CH3CCH(g)": 1.8, "CH3CHO(g)": 1.1, "CH3CCC(CH3)O(g)": 1.1, "CH2CCHCCH(g)": 0.7, "CO(g)": 0.69}, "left_on_each_nm2": {"O*": 6.8, "Ru(CO)2*": 2.0, "Ru(CO)*": 0.65, "C2*": 0.15}, "one_of_its_routes": "Ru(acac)2(CO)2(g) → Ru(CO)2* + CH3CHCHC(CH3)O(g) + CH3CCC(CH3)O(g) + 2 O*", "steps": [{"step": "Ru(acac)2(CO)2(g) → Ru(acac)2(CO)2*", "values": "as above"}, {"step": "Ru(acac)2(CO)2* → Ru(acac)(CO)2* + acac*", "values": "as above"}, {"step": "Ru(acac)(CO)2* → Ru(CO)2* + acac*", "values": "as above"}, {"step": "acac* → CH3C(O)CC(CH3)O* + H*", "values": "as above"}, {"step": "acac* → CH3CCHC(CH3)O* + O*", "values": "as above"}, {"step": "CH3C(O)CC(CH3)O* → CH3CCC(CH3)O* + O*", "values": "as above"}, {"step": "CH3CCHC(CH3)O* + H* → CH3CHCHC(CH3)O*", "values": "as above"}, {"step": "CH3CHCHC(CH3)O* → CH3CHCHC(CH3)O(g)", "values": "as above"}, {"step": "CH3CCC(CH3)O* → CH3CCC(CH3)O(g)", "values": "as above"}]}, "by_thermodynamics": {"about": "Each reactant's most favourable overall reaction by itself or with the film, whatever its rate, among the calculated solids and this network's gases, by rev-vdW-DF2's free energy at 300 °C.", "Ru(acac)2(CO)2": {"reaction": "4 RuAl(s) + Ru(acac)2(CO)2(g) → 2 Al2O3(s) + 5 Ru(s) + 17/2 C(s) + 7/2 CH4(g)", "electronic energy, and free energy at 200, 300 and 400 °C with each gas at 1 bar, in eV": {"rev-vdW-DF2": [-18.55, -19.09, -19.15, -19.19], "r²SCAN+rVV10": [-19.54, -20.08, -20.14, -20.18], "optB88-vdW": [-19.44, -19.98, -20.04, -20.08], "RPBE": [-13.99, -14.53, -14.59, -14.63]}, "agreement": "The functionals agree on the sign at 300 °C, where they differ by up to 5.55 eV, or 30% of its mean size."}, "Al(CH3)3": {"reaction": "2 RuAl(s) + Al(CH3)3(g) → Ru2Al3(s) + 3/4 C(s) + 9/4 CH4(g)", "electronic energy, and free energy at 200, 300 and 400 °C with each gas at 1 bar, in eV": {"rev-vdW-DF2": [-2.11, -2.4, -2.47, -2.52], "r²SCAN+rVV10": [-2.29, -2.58, -2.64, -2.7], "optB88-vdW": [-1.95, -2.24, -2.3, -2.36], "RPBE": [-1.98, -2.27, -2.34, -2.4]}, "agreement": "The functionals agree on the sign at 300 °C, where they differ by up to 0.34 eV, or 14% of its mean size."}}, "decomposition_in_the_gas": {"method": "Single points in Gaussian bases in our DFT code, on PBE0-D3(BJ) structures, for the single steps that a search with the learned potential OrbMol-v2 found likeliest. Saddles have transition-state theory's rates, and bonds that break without one a ceiling, from rejoining at every collision. The rates are for 10 Pa of the vapour in 100 Pa of N2, and are forward ones alone, so less is lost where the products rejoin. Surfaces, chains and routes of several steps aren't counted, and can be far faster. Against 5 measured rates of silanes' and aluminium alkyls' eliminations at high pressure, the rates were off by a mean factor of 18.1 in ωB97M-V, 19.8 in PBE0-D3(BJ) and 86.0 in r²SCAN-D4. As free-energy barriers, in ωB97M-V, 8 differences between them of over 0.2 eV (0.68 on average) were 29% off, and 100% had the right sign. So ωB97M-V missed our pass mark (tenfold, with differences under 50% off and 85% right in sign). No transition metal's rate was checked, nor the slowing at low pressure. These rates aren't in the simulation.", "Ru(acac)2(CO)2": {"fastest_at_400_°C": "Ru(acac)2(CO)2 → Ru(acac)2(CO) + CO", "log10 of a ceiling on the calculated channels' forward rate per second at 200, 300 and 400 °C": {"ωB97M-V": [0.8, 3.8, 5.8], "PBE0-D3(BJ)": [-1.2, 2.2, 4.5], "r²SCAN-D4": [-3.8, 0.0, 2.6], "ωB97M(2)": [-1.1, 2.2, 4.6], "CCSD(T)": [-0.4, 2.8, 5.1]}}, "Al(CH3)3": {"fastest_at_400_°C": "Al(CH3)3 → Al(CH3)2 + CH3", "log10 of a ceiling on the calculated channels' forward rate per second at 200, 300 and 400 °C": {"ωB97M-V": [-21.6, -14.8, -9.9], "PBE0-D3(BJ)": [-18.9, -12.6, -8.1], "r²SCAN-D4": [-17.6, -11.4, -7.1], "ωB97M(2)": [-21.1, -14.3, -9.6], "CCSD(T)": [-20.3, -13.7, -9.0]}}}}, "simulated_growth": {"about": "Simulated every 25 °C. Growth is the metal's atoms a nm² in the last cycle, and counts from 0.15. It's unlimited, as in chemical vapour deposition, if it's over 30 or if a dose of the precursor by itself still deposits over a quarter as much after 200 to 1,900 s of it, on the shared steps, which lack any traps or routes that this cycle's add. That deposit may then still be changing, by tenfold or more. What one reactant deposits otherwise is named at about that share, and etching is a net loss of the metal. Such rates assume an endless supply of gas. Self-limited growth needn't be saturated, since the cycle may clear the residues that stop a reactant by itself. A window is where growth is self-limited, the metal's share of the deposit is within 9 at.% of the film's, the precursor doesn't go on depositing with its residues, and no foreign solid is named. One is named only if it's favoured at the end of every dose (in unlimited growth, of the precursor's), among the elements and the incomplete set of compounds, nearly all binary, that were calculated. The face also has to hold over one atom a nm² of each of its foreign elements, even if only in whole ligands, so a solid may be favoured within a window too. Of several, the one that gains most for each of its atoms is named, though another may be more stable. All four functionals put every checked deposition from a halide, a carbonyl or RuO4 too far uphill, by about half of its enthalpy's mean size, so a lack of growth, or etching, may be false even where they agree.", "doubt": "As the precursor lands, a ligand already lets go of much of its hold on the metal, so its binding includes that, and its first barriers aren't those of the whole molecule. Whether a search finds such a form is partly chance, and can make similar precursors' binding differ by over 2 eV. The precursor's carbon has no sink in the model's main runs, so any that stays shuts the face, and limits the growth by assumption. A lack of deposition by the precursor alone, or a window's upper end, is therefore no sign that it's stable. In the other limit, if its carbon can also become graphite with no barrier, which may be too easy, the precursor alone still stops up to 650 °C in rev-vdW-DF2. Other residues, or fragments that don't reach bare C, can still shut the face, so that is no sign of stability either. Near or below the simulated amounts of O*, DFT's layers rebuild the face or react, so their saturation is unsure, and a real face may go on reacting.", "rev-vdW-DF2": {"outcomes": {"50 to 125 °C": "no growth of RuAl, with solid C favoured", "150 to 300 °C": "no growth of RuAl, with solid Al2O3 favoured", "325 to 350 °C": "no growth of RuAl, with solid Al2O3 favoured; the co-reactant by itself, from the clean face, goes on depositing its own metal", "375 to 450 °C": "the cycles deposit an excess of the co-reactant's metal, with solid Al2O3 favoured; the co-reactant by itself, from the clean face, goes on depositing its own metal", "475 °C": "the cycles deposit an excess of the co-reactant's metal, off the film's composition, with solid Al2O3 favoured; the co-reactant by itself, from the clean face, goes on depositing its own metal", "500 to 525 °C": "the cycles deposit an excess of the co-reactant's metal, off the film's composition, with solid Al4C3 favoured; the co-reactant by itself, from the clean face, goes on depositing its own metal", "550 °C": "the cycles deposit an excess of the co-reactant's metal, with solid Al2O3 favoured; the co-reactant by itself, from the clean face, goes on depositing its own metal", "575 to 650 °C": "the cycles deposit an excess of the co-reactant's metal, off the film's composition, with solid Al2O3 favoured; the co-reactant by itself, from the clean face, goes on depositing its own metal"}, "°C": [100, 150, 200, 250, 300, 350, 400], "Ru in a cycle": [0, 0, 0, 0, 0, 0.0079, 0.031], "Al in a cycle": [0, 0, 0, 0.015, 0.038, 0.36, 3.6], "Ru from the precursor alone, with no sink for its carbon": [0, 0, 0, 0, 0, 0, 0.027], "Ru from the precursor alone, if its residues can form solids, and its carbon graphite, with no barrier": [0, 0, 0, 0, 0, 0, 0.027], "atoms from Al(CH3)3 alone, in one dose after a long exposure of the clean face": [0, 0, 0.0091, 0, 0.047, 0.64, 5.9], "still_changing_in_the_last_cycle": "275 and 400 to 425 °C", "C left in broken ligands by its first dose": [9.7, 8.9, 4.8, 2.3, 2.1, 1.0, 0.35], "at_350_°C_where_the_cycles_give_no_growth": {"left_on_each_nm2": {"O*": 8.3, "Al*": 8.3, "Ru(CO)2*": 1.8, "Ru(CO)*": 0.78}, "most_limiting_step": "The face is still slowly filling with O, of which the doses remove less than they bring."}}, "r²SCAN+rVV10": {"outcomes": {"50 to 225 °C": "no growth of RuAl, with solid C favoured", "250 °C": "no growth of RuAl, with solid Al2O3 favoured", "275 to 325 °C": "no growth of RuAl, with solid Al2O3 favoured; the co-reactant by itself, from the clean face, goes on depositing its own metal", "350 to 450 °C": "the cycles deposit an excess of the co-reactant's metal, with solid Al2O3 favoured; the co-reactant by itself, from the clean face, goes on depositing its own metal", "475 to 550 °C": "the cycles deposit an excess of the co-reactant's metal, off the film's composition, with solid Al2O3 favoured; the co-reactant by itself, from the clean face, goes on depositing its own metal", "575 °C": "the cycles deposit an excess of the co-reactant's metal, off the film's composition, with solid Al4C3 favoured; the co-reactant by itself, from the clean face, goes on depositing its own metal", "600 to 650 °C": "the cycles deposit an excess of the co-reactant's metal, off the film's composition; a dose converts or removes nearly all of the main solid within reach, so the amounts may depend on that assumed depth; the co-reactant by itself, from the clean face, goes on depositing its own metal"}, "°C": [100, 150, 200, 250, 300, 350, 400], "Ru in a cycle": [0, 0, 0, 0, 0, 0, 0.0096], "Al in a cycle": [0, 0, 0, 0.009, 0.16, 3.1, 40], "Ru from the precursor alone, with no sink for its carbon": [0, 0, 0, 0, 0, 0, 0.014], "Ru from the precursor alone, if its residues can form solids, and its carbon graphite, with no barrier": [0, 0, 0, 0, 0, 0, 0.014], "atoms from Al(CH3)3 alone, in one dose after a long exposure of the clean face": [0, 0, 0.0057, 0.041, 0.79, 8.7, 68], "still_changing_in_the_last_cycle": "275 to 300 and 375 to 400 °C", "C left in broken ligands by its first dose": [9.0, 7.3, 6.1, 5.8, 1.3, 0.51, 0.15], "at_325_°C_where_the_cycles_give_no_growth": {"left_on_each_nm2": {"O*": 6.7, "Al*": 6.1, "Ru(CO)*": 1.6, "Ru(CO)2*": 1.5}, "most_limiting_step": "The face is still slowly filling with O, of which the doses remove less than they bring."}}, "optB88-vdW": {"outcomes": {"50 to 125 °C": "no growth of RuAl, with solid C favoured", "150 to 325 °C": "no growth of RuAl, with solid Al2O3 favoured", "350 to 375 °C": "no growth of RuAl, with solid Al2O3 favoured; the co-reactant by itself, from the clean face, goes on depositing its own metal", "400 to 625 °C": "the cycles deposit an excess of the co-reactant's metal, with solid Al2O3 favoured; the co-reactant by itself, from the clean face, goes on depositing its own metal", "650 °C": "the cycles deposit an excess of the co-reactant's metal, off the film's composition, with solid Al2O3 favoured; the co-reactant by itself, from the clean face, goes on depositing its own metal"}, "°C": [100, 150, 200, 250, 300, 350, 400], "Ru in a cycle": [0, 0, 0, 0, 0, 0.0089, 0.021], "Al in a cycle": [0, 0, 0, 0.0065, 0.044, 0.27, 2.8], "Ru from the precursor alone, with no sink for its carbon": [0, 0, 0, 0, 0, 0, 0.027], "Ru from the precursor alone, if its residues can form solids, and its carbon graphite, with no barrier": [0, 0, 0, 0, 0, 0, 0.027], "atoms from Al(CH3)3 alone, in one dose after a long exposure of the clean face": [0, 0, 0.0087, 0, 0.011, 0.32, 3.3], "still_changing_in_the_last_cycle": "325 and 400 to 525 °C", "C left in broken ligands by its first dose": [9.6, 9.4, 7.5, 2.1, 0.04, 0.012, 0], "at_375_°C_where_the_cycles_give_no_growth": {"left_on_each_nm2": {"O*": 14, "Al*": 9.2, "Ru(CO)2*": 0.83, "Ru(CO)*": 0.69}, "most_limiting_step": "The face is still slowly filling with O, of which the doses remove less than they bring."}}, "RPBE": {"outcomes": {"50 to 150 °C": "no growth of RuAl, with solid C favoured", "175 to 375 °C": "no growth of RuAl, with solid Al2O3 favoured", "400 to 600 °C": "no growth of RuAl, with solid Al2O3 favoured; the co-reactant by itself, from the clean face, goes on depositing its own metal", "625 to 650 °C": "the cycles deposit an excess of the co-reactant's metal, with solid Al2O3 favoured; the co-reactant by itself, from the clean face, goes on depositing its own metal"}, "°C": [100, 150, 200, 250, 300, 350, 400], "Ru in a cycle": [0, 0, 0, 0, 0, 0, 0], "Al in a cycle": [0, 0, 0, 0.02, 0.059, 0.092, 0.12], "Ru from the precursor alone, with no sink for its carbon": [0, 0, 0, 0, 0, 0, 0], "Ru from the precursor alone, if its residues can form solids, and its carbon graphite, with no barrier": [0, 0, 0, 0, 0, 0, 0], "atoms from Al(CH3)3 alone, in one dose after a long exposure of the clean face": [0, 0, 0, 0.021, 0.059, 0.11, 0.18], "still_changing_in_the_last_cycle": "325 to 425 and 475 to 500 °C", "C left in broken ligands by its first dose": [9.3, 9.2, 9.2, 8.7, 4.7, 0.44, 0.0089], "at_400_°C_where_the_cycles_give_no_growth": {"left_on_each_nm2": {"O*": 5.2, "Al*": 4.2, "Ru(CO)2*": 2.0, "Ru(CO)*": 0.32}, "most_limiting_step": "Ru(CO)* → Ru* + CO*, in the dose and purge of Al(CH3)3. Its barrier on the bare face is 2.17 eV. Made ten times faster both ways, it raises the growth a few cycles later from 0.0005 to 0.0046, the most of 24 tried that pile up no residue. Over the last 20 of 200 more cycles the mean growth is 0.003 with that haste, and 0.001 without. It makes a bare adatom, which real growth may not need."}}, "rev-vdW-DF2, if every adsorbate crowds every other": {"50 to 125 °C": "no growth of RuAl, with solid C favoured", "150 to 325 °C": "no growth of RuAl, with solid Al2O3 favoured", "350 to 475 °C": "no growth of RuAl, with solid Al2O3 favoured; the co-reactant by itself, from the clean face, goes on depositing its own metal", "500 °C": "the cycles deposit an excess of the co-reactant's metal, off the film's composition, with solid Al4C3 favoured; the co-reactant by itself, from the clean face, goes on depositing its own metal", "525 to 650 °C": "no growth of RuAl, with solid Al2O3 favoured; the co-reactant by itself, from the clean face, goes on depositing its own metal"}}, "one_simulated_cycle": {"about": "Cycle 100 of rev-vdW-DF2's simulation at 400 °C, on each nm². Only the largest amounts are given.", "doses": [{"dose": "Ru(acac)2(CO)2", "gases_given_off_less_taken_up": {"CH3CCH(g)": 0.024, "CO(g)": 0.022, "Ru(acac)2(CO)2(g)": -0.022, "CH3CCC(CH3)O(g)": 0.015, "C2H2(g)": 0.014, "H2(g)": 0.01, "CH3CHO(g)": 0.0098}, "left_after_its_purge": {"O*": 19, "Al*": 8.5, "Ru(CO)2*": 0.36, "Ru(CO)*": 0.23}, "change_in_solids": {"Al(s)": -0.044}}, {"dose": "Al(CH3)3", "gases_given_off_less_taken_up": {"CH3(g)": 11, "Al(CH3)3(g)": -3.6, "CO(g)": 0.037}, "left_after_its_purge": {"O*": 19, "Al*": 8.5, "Ru(CO)2*": 0.34, "Ru(CO)*": 0.23}, "change_in_solids": {"Al(s)": 3.5}}], "atoms_still_piling_up_in_each_cycle": {"O": 0.038}}, "simulated_window_up_to_400_°C": {"rev-vdW-DF2": "none", "r²SCAN+rVV10": "none", "optB88-vdW": "none", "RPBE": "none", "agreement": "No functional has one.", "rev-vdW-DF2, if every adsorbate crowds every other": "none"}}